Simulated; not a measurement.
{"formula": "ThPSe", "space_group": "P4/nmm", "property": "surface energy and work function", "of": {"face": "(0 0 1)", "termination": "Se, with Th at 0.99 Å beneath it as cut"}, "method": {"name": "r²SCAN on a slab", "program": "dft", "known_error": "In our r²SCAN tests, work functions were 0.2 eV too low on average and up to 0.7 (37 faces of 16 crystals), and five elements' mean surface energies within 21% of measurement; compounds' are untested."}, "notes": ["The surface stress is rough: in our test on one face of a metal, it went from 0.8 to 1.9 N/m with the mesh and the thickness.", "The cut breaks 11.9 Th–Se (3.20 Å) bonds per nm², for the two new faces together.", "The slab is bare and stoichiometric. A learned potential (PET-OMat) chose its cut and starting positions, from which r²SCAN relaxed it. A reconstruction may have been missed, and no other thickness was tried.", "The values leave out spin–orbit coupling.", "The remaining notes are on the crystal's structure and ground state.", "A real form can lie above another if it is made at high pressure or temperature. DFT can also misrank two forms, as r²SCAN puts rutile above anatase, and hcp Co above bcc."], "caution": "Some of these results are doubtful; see the notes after them.", "values": {"surface_energy_J_per_m2": 0.36, "work_function_eV": 4.26, "tensile_surface_stress_averaged_over_directions_N_per_m": 2.2, "outer_atoms_move_out_from_slab_middle_A": {"Se": 0.06}}, "structure": {"origin_choice": 2, "cell": {"a": 4.094, "c": 8.398}, "sites": [["Th", "2c", 0.25, 0.25, 0.2504], ["P", "2a", 0.75, 0.25, 0], ["Se", "2c", 0.25, 0.25, 0.6311]], "relaxed_in": "r²SCAN", "starting_structure": "a calculated one from the Materials Project", "slab": {"atoms": 12, "thickness_A": 16.8, "surface_cell": {"a": 4.09, "b": 4.09, "gamma": 90.0}}}, "ground_state": {"method": "r²SCAN", "program": "dft", "energy_above_hull_meV_per_atom": 53, "magnetic_order": "none"}, "notes_on_the_results": {"notes": ["The atoms of so soft a crystal can stay where the learned potential left them, with forces under the limit, so the outer atoms' moves are unsure.", "The remaining notes are on the crystal's structure and ground state.", "The crystal lies 53 meV per atom above another structure of this formula, one from our own calculations in space group P2_1/c."]}, "run_times": {"this_property": ["The learned potential PET-OMat, first guess at the structure, which DFT may not use (6 atoms): 7 s on 4 vCPUs (AMD EPYC).", "The learned potential PET-OMat, screening and relaxations of candidate slabs, 3 runs (at most 112 atoms): from 59 s (1 face) to 95 s (12 faces) on 16 vCPUs (AMD EPYC), summing to 3.8 min.", "r²SCAN relaxation in a fixed cell, 3 runs (cell with vacuum): from 10 s (12 atoms, 81 k-points, 4 steps) to 2.1 min (24 atoms, 36 k-points, 6 steps) on 16 vCPUs (Intel Xeon), summing to 3.4 min.", "r²SCAN single point, 4 runs: from 42 s (6 atoms, 1,568 k-points) to 65 s (6 atoms, 1,610 k-points) on 4 vCPUs (Intel Xeon), summing to 3.7 min.", "r²SCAN single point, 2 runs (cell with vacuum): 63 s (30 atoms, 70 k-points) and 71 s (24 atoms, 84 k-points) on 16 vCPUs (Intel Xeon).", "Together these used 2.8 vCPU-hours.", "These runs were for 3 cuts of its faces together."]}}